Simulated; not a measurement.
{"formula": "Ca5In4Ge", "space_group": "P4/mmm", "property": "Bader charges", "method": {"name": "r²SCAN, with Bader's analysis of the density", "program": "our DFT code", "known_error": "In our tests on over 100 crystals, our DFT code's and VASP's mean charges of an element differed by 0.01 e in the median, and by about 0.3 e at most, in perchlorates, where our DFT code's match a calculation with all the electrons."}, "notes": ["Sites are numbered by element in the order of the structure's list, and are given only where an element's atoms differ by 0.05 e or more.", "A Bader charge is not an oxidation state: in a salt it's usually smaller, and in an alloy it also counts how the atoms share the space.", "Our own script averages the atoms' charges, and gives any maximum of the density on a bond between two like atoms of a non-metal or metalloid to those atoms.", "Electrons between the atoms, as in an electride, count as an atom's unless the density has a maximum there."], "structure": {"cell": {"a": 3.786, "c": 19.067}, "sites": [["Ca", "1a", 0, 0, 0], ["Ca", "2g", 0, 0, 0.2056], ["Ca", "2g", 0, 0, 0.4117], ["In", "2h", 0.5, 0.5, 0.1036], ["In", "2h", 0.5, 0.5, 0.306], ["Ge", "1d", 0.5, 0.5, 0.5]], "relaxed_in": "r²SCAN", "starting_structure": "a calculated one from the Alexandria database"}, "values": {"mean_charges_e": {"Ca": 1.31, "In": -1.25, "Ge": -1.55}, "charges_of_unlike_sites_e": {"In1": -1.31, "In2": -1.2}, "mean_basin_volumes_Å3": {"Ca": 15.3, "In": 40.2, "Ge": 36.3}}, "ground_state": {"method": "r²SCAN", "program": "our DFT code", "energy_above_hull_meV_per_atom": 61, "magnetic_order": "none"}, "run_times": {"this_property": ["Our DFT code, r²SCAN single point with Bader charges (10 atoms, 324 k-points): 24 s on 4 vCPUs (AMD EPYC)."]}}